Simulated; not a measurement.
{"title": "On fluorinated wurtzite ZnO(10-10), with 11.9 F per nm², GeCl₄ hands one Cl to one Zn atom, and leaves with one of the surface's halogen atoms", "sort": "barrier of a ligand exchange", "process": "A model of a step in thermal atomic layer etching. Materials and reagents are varied systematically, so this pair needn't be a known or workable etch.", "equation": "F* + GeCl₄ → Cl* + GeFCl₃", "notation": "A star marks what is bound to the surface. Each gas is the one written molecule, though some would condense or form dimers, as those of Al and Ga do strongly.", "surface": "fluorinated wurtzite ZnO(10-10), with 11.9 F per nm². The reacting atom is one of the top Zn atoms, chosen for its bonds to F. It starts with 4 F and 1 O as neighbours, of which no F is terminal. Only paths that hand the ligand to that atom were searched.", "series": [{"series": "On fluorides and fluorinated surfaces, GeCl₄ hands one Cl to a metal atom, and leaves with one of the surface's halogen atoms", "what_changes": "the surface", "here": "fluorinated wurtzite ZnO(10-10), with 11.9 F per nm²"}, {"series": "On fluorinated wurtzite ZnO(10-10), with 11.9 F per nm², a reagent hands one Cl to one Zn atom, and leaves with one of the surface's halogen atoms", "what_changes": "the reagent", "here": "GeCl₄"}, {"series": "On fluorinated wurtzite ZnO(10-10), with 11.9 F per nm², MCl₄ hands one Cl to one Zn atom, and leaves with one of the surface's halogen atoms", "what_changes": "the central atom M", "here": "Ge"}], "method": {"slab": "The slab was cut from the bulk crystal, with 4 bilayers, of which the lowest 2 are held. Some of the top layer's O were each exchanged for two F, at places that were sought with the learned potential PET-MAD and ranked in r²SCAN+rVV10. That layer is an oxyfluoride, with about a quarter of the F below the surface. Its back has the same ending, which is held too. For this record DFT relaxed all but the 72 held atoms of the slab's 144 (Zn₆₄O₄₈F₃₂), in a periodic cell of 12.23 by 12.23 Å at 116° (1.34 nm²) that is 30 Å high.", "dft": "Plane-wave PAW DFT, with a cutoff of 570 eV (around which the plane waves fade out), the Γ point alone, Gaussian smearing of 0.02 eV and a dipole correction. Each gas is one molecule in a box, at the same cutoff. Structures were converged on r²SCAN+rVV10's own forces, to 0.03 eV/Å unless a doubt says otherwise, by our optimiser, in which a learned potential only chooses the next point. Each energy is then a single point with a search for lower electronic states, magnetic ones included. The values in HSE06-D3(BJ), rev-vdW-DF2, RPBE and ωB97M-V are such single points on r²SCAN+rVV10's structures, and not those methods' own minima or saddles. RPBE has no dispersion term, so can put a state that dispersion binds, as it does a large adsorbed molecule, far too high.", "search": "Paths were searched with the potential PET-MAD (PET-MAD-S 1.6, learned from r²SCAN without spin), with D3(BJ) added. From 64 choices of reacting atoms it relaxed 208 poses with the bonds half made, tried to climb from 32 of them to saddles, and drove the bonds from 20 other starts, and found 30 paths, repeats included. The choices were of these sorts: Ge goes to a bridging F of the same Zn atom; Ge goes to a bridging F that isn't bonded to that Zn atom. 6 of the lowest paths were then tried in DFT. The record gives one that runs downhill from the gas if there is one, and otherwise the lowest, preferring those without side reactions. Each saddle has a negative curvature in DFT, and was followed down on both sides. A lower path, or another reaction altogether, may exist. Any barrier between the gas and the path's start wasn't searched for in DFT. Where a path's products lie above its saddle, it was ranked mostly by their energy in the potential. The potential also searched for deeper bound states, from about 30 starts in which the ligand had already passed.", "zero_point_terms": "They are harmonic, from the vibrations of 12 atoms at and around the reacting bonds, with all the others held.", "warnings": "The optimiser's points go through the program's interface for dynamics, which can warn of a trajectory's energy whenever the search jumps to an unrelated structure. A real change of electronic state at a given structure shows against its single point, and is then listed as a doubt."}, "known_errors": ["This sort missed our check against the temperatures at which chlorosilanes begin to exchange Cl for F on fluoride powders, which tests only an order. Over 14 cases, the path's highest point over the free reagent in r²SCAN+rVV10 put 16 of 22 like pairs (73%) in the measured order, where the mark was 75% and chance gives 50%. No other reagent or sort of surface was tested. Si(CH₃)₄, which doesn't react, lay above SiCl₄ on 5 of the 5 fluorides that have both values, where the mark was 5 of 6. No single step's measured barrier was found.", "A search with twice the effort and another seed led DFT to a highest saddle or a product over 0.1 eV lower in 8 of 28 repeated cases (by up to 1.19 eV), and to another sort of outcome in 3. On bare oxides alone, it found a lower one in 4 of 7. A finer k-mesh changed 14 cases' energies by 0.003 eV on average (0.4% of their mean size), and by at most 0.01.", "Molecules and crystals passed our check of the changes between like cases, against measured or tabulated enthalpies, which include the vibrations that these energies lack. r²SCAN+rVV10's mean errors, with their shares of the enthalpies' mean size, were 0.17 eV (5%) for 19 sublimations of halides, 0.10 eV (9%) for 13 gaseous dimers and adducts, 0.31 eV (33%) for 9 gas reactions that each exchange two to four F for Cl (half of it from InF₃ alone) and 0.33 eV (35%) for 4 reactions that form gaseous acetylacetonates. In the first two groups its values mostly lie above the enthalpies. On r²SCAN+rVV10's structures the four shares were 4, 8, 50 and 52% in HSE06-D3(BJ); 11, 10, 39 and 46% in rev-vdW-DF2; 43, 42, 41 and 53% in RPBE; 4, 5, 35 and 24% in ωB97M-V.", "Energies are electronic ones, extrapolated to no smearing, with no zero-point, thermal or entropy terms and no spin–orbit coupling. They hold for this slab and coverage, and the slab's size wasn't varied for this case."], "reacting_bonds": {"site_and_mechanism": "Ge goes to a bridging F of the same Zn atom", "bonds_to_form": ["Cl149–Zn131", "Ge145–F144"], "bonds_to_break": ["Ge145–Cl149"], "bonds_free_to_break_or_stay": ["F144–Zn131"]}, "outcome": "One saddle was found on the path. Off this path, a larger rise is the leaving molecule's desorption (with any later settling of the surface), after the exchange, from the most strongly bound state that a separate search found.", "values": [{"quantity": "barrier", "definition": "The energy of the saddle less that of the path's start.", "eV": {"r²SCAN+rVV10": 0.51, "HSE06-D3(BJ)": 0.57, "rev-vdW-DF2": 0.5, "RPBE": 0.62, "ωB97M-V": 0.56}, "agreement": "The slab's 4 methods with dispersion span 0.07 eV, or 14% of r²SCAN+rVV10's value.", "zero_point_term_to_add_eV": {"r²SCAN+rVV10": 0.0}}, {"quantity": "saddle's energy from the gas", "definition": "The energy of the saddle less that of the reactants apart. It's negative where the saddle lies below the gas's level.", "eV": {"r²SCAN+rVV10": -0.06, "HSE06-D3(BJ)": -0.01, "rev-vdW-DF2": 0.1, "RPBE": 1.04, "ωB97M-V": -0.01}, "agreement": "The slab's 4 methods with dispersion disagree on the sign, and span 0.16 eV. RPBE, without dispersion, has the opposite sign to r²SCAN+rVV10.", "zero_point_term_to_add_eV": {"r²SCAN+rVV10": 0.01}}, {"quantity": "reverse barrier", "definition": "The energy of the saddle less that of the path's end.", "eV": {"r²SCAN+rVV10": 0.91, "HSE06-D3(BJ)": 0.96, "rev-vdW-DF2": 0.86, "RPBE": 1.05, "ωB97M-V": 0.93}, "agreement": "The slab's 4 methods with dispersion span 0.10 eV, or 11% of r²SCAN+rVV10's value.", "zero_point_term_to_add_eV": {"r²SCAN+rVV10": -0.01}}, {"quantity": "largest rise", "definition": "Each method's own largest rise from one state to a later one, between the reactants and the products, among the path's states that it calculated. In r²SCAN+rVV10 it's from the path's start to the saddle.", "eV": {"r²SCAN+rVV10": 0.51, "HSE06-D3(BJ)": 0.57, "rev-vdW-DF2": 0.5, "RPBE": 1.04, "ωB97M-V": 0.56}, "agreement": "The slab's 4 methods with dispersion span 0.07 eV, or 14% of r²SCAN+rVV10's value.", "zero_point_term_to_add_eV": {"r²SCAN+rVV10": 0.0}}, {"quantity": "adsorption energy", "definition": "The energy of the path's start less that of the reactants apart. It's negative where the gas binds, before it reacts. Only places near the reacting sites were searched.", "eV": {"r²SCAN+rVV10": -0.57, "HSE06-D3(BJ)": -0.59, "rev-vdW-DF2": -0.4, "RPBE": 0.41, "ωB97M-V": -0.57}, "agreement": "The slab's 4 methods with dispersion agree on the sign, and span 0.19 eV, or 33% of r²SCAN+rVV10's value. RPBE, without dispersion, has the opposite sign to r²SCAN+rVV10.", "zero_point_term_to_add_eV": {"r²SCAN+rVV10": 0.02}}, {"quantity": "reaction energy", "definition": "The energy of the products apart less that of the reactants apart. It's negative where the step releases energy. The surface after was relaxed from this path's end, and may not be in its lowest form.", "eV": {"r²SCAN+rVV10": -0.47, "HSE06-D3(BJ)": -0.47, "rev-vdW-DF2": -0.41, "RPBE": -0.32, "ωB97M-V": -0.43}, "agreement": "The slab's 4 methods with dispersion agree on the sign, and span 0.06 eV, or 13% of r²SCAN+rVV10's value. RPBE, without dispersion, has the same sign as r²SCAN+rVV10.", "zero_point_term_to_add_eV": {"r²SCAN+rVV10": 0.0}}, {"quantity": "reaction energy before anything leaves", "definition": "The energy of the path's end less that of the reactants apart.", "eV": {"r²SCAN+rVV10": -0.97, "HSE06-D3(BJ)": -0.97, "rev-vdW-DF2": -0.76, "RPBE": -0.02, "ωB97M-V": -0.94}, "agreement": "The slab's 4 methods with dispersion agree on the sign, and span 0.21 eV, or 22% of r²SCAN+rVV10's value.", "zero_point_term_to_add_eV": {"r²SCAN+rVV10": 0.02}}, {"quantity": "desorption energy of what leaves", "definition": "The energy of the products apart less that of the path's end. It includes the surface's relaxation afterwards, and no barrier to it was searched for.", "eV": {"r²SCAN+rVV10": 0.51, "HSE06-D3(BJ)": 0.5, "rev-vdW-DF2": 0.35, "RPBE": -0.3, "ωB97M-V": 0.51}, "agreement": "The slab's 4 methods with dispersion agree on the sign, and span 0.16 eV, or 31% of r²SCAN+rVV10's value. RPBE, without dispersion, has the opposite sign to r²SCAN+rVV10.", "zero_point_term_to_add_eV": {"r²SCAN+rVV10": -0.02}}, {"quantity": "energy of the deepest bound state that a separate search found", "definition": "From the reactants apart. The potential proposed it, and DFT relaxed it. The way into it wasn't calculated. In it the exchange is done, and the molecule that is to leave is still adsorbed. It has the bonds Zn131–Cl146 2.27, Zn136–Cl146 2.29, F139–Ge145 1.75, Ge145–Cl147 2.10, Ge145–Cl148 2.10 and Ge145–Cl149 2.10 Å.", "eV": {"r²SCAN+rVV10": -1.24, "HSE06-D3(BJ)": -1.19, "rev-vdW-DF2": -0.9, "RPBE": 0.16, "ωB97M-V": -1.19}, "agreement": "The slab's 4 methods with dispersion agree on the sign, and span 0.34 eV, or 27% of r²SCAN+rVV10's value. RPBE, without dispersion, has the opposite sign to r²SCAN+rVV10."}, {"quantity": "rise from that state", "definition": "The energy of the leaving gas and the surface after the step, less that state's. It is the leaving molecule's desorption (with any later settling of the surface), after the exchange, from the most strongly bound state that a separate search found. It matters only if the molecule reaches that state. The other values count from the path's own states.", "eV": {"r²SCAN+rVV10": 0.78, "HSE06-D3(BJ)": 0.72, "rev-vdW-DF2": 0.5, "RPBE": -0.48, "ωB97M-V": 0.76}, "agreement": "The slab's 4 methods with dispersion span 0.28 eV, or 36% of r²SCAN+rVV10's value. RPBE, without dispersion, has the opposite sign to r²SCAN+rVV10."}], "rate_constants": {"about": "log₁₀ of rates in s⁻¹ over one saddle at one site, by harmonic transition-state theory. Each takes its method's energies, and r²SCAN+rVV10's quantum vibrations of the atoms that the zero-point terms cover, with those under 50 cm⁻¹ raised to that. The spread is that of the methods with dispersion. It isn't the whole error, since tunnelling, other paths, anharmonic motion and the other atoms' entropy are left out. None is given where a barrier is too low for the theory, or from a molecule that the method binds by under 3kT. They haven't been checked against measurements, and aren't rates of growth or etching.", "tables": [{"of": "From the gas over the saddle. It's for a free site and an ideal gas at 1 Torr, and holds while adsorbed molecules mostly desorb again. None is given where they would mostly fill the site.", "rates": [{"celsius": 150, "log10_per_second": {"r²SCAN+rVV10": 0.8, "HSE06-D3(BJ)": 0.2, "rev-vdW-DF2": -1.1, "RPBE": -12.2, "ωB97M-V": 0.2}, "spread_in_decades": 1.9}, {"celsius": 250, "log10_per_second": {"r²SCAN+rVV10": 0.9, "HSE06-D3(BJ)": 0.4, "rev-vdW-DF2": -0.7, "RPBE": -9.7, "ωB97M-V": 0.4}, "spread_in_decades": 1.6}, {"celsius": 350, "log10_per_second": {"r²SCAN+rVV10": 0.9, "HSE06-D3(BJ)": 0.5, "rev-vdW-DF2": -0.4, "RPBE": -8.0, "ωB97M-V": 0.5}, "spread_in_decades": 1.3}]}, {"of": "From the path's start over the saddle. The molecule can desorb instead, so this doesn't rank gases by how readily they react.", "rates": [{"celsius": 150, "log10_per_second": {"r²SCAN+rVV10": 5.9, "HSE06-D3(BJ)": 5.1, "rev-vdW-DF2": 6.0, "RPBE": null, "ωB97M-V": 5.3}, "spread_in_decades": 0.9}, {"celsius": 250, "log10_per_second": {"r²SCAN+rVV10": 7.0, "HSE06-D3(BJ)": 6.4, "rev-vdW-DF2": 7.1, "RPBE": null, "ωB97M-V": 6.6}, "spread_in_decades": 0.7}, {"celsius": 350, "log10_per_second": {"r²SCAN+rVV10": 7.8, "HSE06-D3(BJ)": 7.3, "rev-vdW-DF2": 7.9, "RPBE": null, "ωB97M-V": 7.4}, "spread_in_decades": 0.6}]}, {"of": "Backwards from the path's end over the saddle. The molecule can desorb instead, so this doesn't rank gases by how readily they react.", "rates": [{"celsius": 150, "log10_per_second": {"r²SCAN+rVV10": 1.2, "HSE06-D3(BJ)": 0.6, "rev-vdW-DF2": 1.8, "RPBE": null, "ωB97M-V": 1.0}, "spread_in_decades": 1.2}, {"celsius": 250, "log10_per_second": {"r²SCAN+rVV10": 3.3, "HSE06-D3(BJ)": 2.8, "rev-vdW-DF2": 3.8, "RPBE": null, "ωB97M-V": 3.1}, "spread_in_decades": 1.0}, {"celsius": 350, "log10_per_second": {"r²SCAN+rVV10": 4.7, "HSE06-D3(BJ)": 4.3, "rev-vdW-DF2": 5.1, "RPBE": null, "ωB97M-V": 4.5}, "spread_in_decades": 0.8}]}]}, "notes": ["Where two minima follow each other on the path, the saddle between them wasn't located. They can differ in conformation or in bonding.", "Ge145–Cl149 parted between intermediate 1 and the path's end, along a rough scan that rose by 0.02 eV at most and stayed below the highest saddle."], "states": {"about": "All of these are r²SCAN+rVV10's, unless a key names another method. An atom's number is its place in the cell, and a bonded neighbour is any atom within about 1.3 times the sum of the covalent radii, which at a saddle can be a mere contact. Energies count from the surface before the step, with any arriving gas far away. An imaginary wavenumber is from DFT's curvature along a direction that the optimiser's model gave, so its size is a lower limit. A slab's gap and edges are those of the whole thin slab at its k-points, surface states and underside included, so they aren't the material's own. Where a molecule has no bound empty level, its LUMO is a state of its box. The dipole is the whole cell's, and is positive where its positive end is on top.", "in_order": [{"state": "the surface before the step", "is": "a minimum", "lengths_Å": {"F144–Zn131": 1.94}, "bonded_neighbours_Å": {"Zn131": "F139 1.92, F144 1.94, F122 2.08, F107 2.23, O117 2.01", "F144": "Zn131 1.94, Zn133 1.94"}, "bader_charges_e": {"Zn131": 1.46, "F144": -0.74}, "gap_eV": {"r²SCAN+rVV10": 1.79, "HSE06-D3(BJ)": 3.08}, "band_edges_from_the_vacuum_eV": {"r²SCAN+rVV10": {"highest_filled": -7.93, "lowest_empty": -6.14}, "HSE06-D3(BJ)": {"highest_filled": -8.88, "lowest_empty": -5.8}}, "dipole_e_Å": -0.04}, {"state": "the arriving gas", "is": "a molecule of GeCl₄", "lengths_Å": {"Ge145–Cl149": 2.11}, "bonded_neighbours_Å": {"Ge145": "Cl149 2.11, Cl147 2.11, Cl148 2.11, Cl146 2.11", "Cl149": "Ge145 2.11"}, "bader_charges_e": {"Ge145": 1.98, "Cl149": -0.49}, "homo_lumo_gap_eV": {"r²SCAN+rVV10": 5.29, "HSE06-D3(BJ)": 6.33}}, {"state": "the path's start", "is": "a minimum", "energy_eV": -0.57, "lengths_Å": {"Cl149–Zn131": 3.53, "Ge145–F144": 3.4, "Ge145–Cl149": 2.13, "F144–Zn131": 1.95}, "bonded_neighbours_Å": {"Zn131": "F139 1.92, F144 1.95, F122 2.06, F107 2.25, O117 2.01", "F144": "Zn133 1.94, Zn131 1.95", "Ge145": "Cl147 2.11, Cl146 2.11, Cl148 2.12, Cl149 2.13", "Cl149": "Ge145 2.13"}, "bader_charges_e": {"Zn131": 1.46, "F144": -0.75, "Ge145": 1.98, "Cl149": -0.49, "sum over the atoms from the gas": 0.04}, "gap_eV": {"r²SCAN+rVV10": 1.77, "HSE06-D3(BJ)": 3.04}, "dipole_e_Å": 0.12}, {"state": "the saddle", "is": "a saddle", "energy_eV": -0.06, "lengths_Å": {"Cl149–Zn131": 2.47, "Ge145–F144": 2.09, "Ge145–Cl149": 2.26, "F144–Zn131": 2.55}, "angles_deg": {"Ge145–Cl149–Zn131": 95, "F144–Zn131–Cl149": 65, "Cl149–Ge145–F144": 77, "Zn131–F144–Ge145": 97}, "imaginary_wavenumber_per_cm": 37, "bonded_neighbours_Å": {"Zn131": "F139 1.93, F122 2.09, F107 2.27, O117 1.96, Cl149 2.47", "F144": "Zn133 1.95, Ge145 2.09", "Ge145": "F144 2.09, Cl148 2.12, Cl147 2.13, Cl146 2.16, Cl149 2.26", "Cl149": "Ge145 2.26, Zn131 2.47"}, "bader_charges_e": {"Zn131": 1.41, "F144": -0.77, "Ge145": 2.04, "Cl149": -0.52}, "gap_eV": {"r²SCAN+rVV10": 1.79, "HSE06-D3(BJ)": 3.04}, "dipole_e_Å": -0.15}, {"state": "intermediate 1", "is": "a minimum", "energy_eV": -0.09, "lengths_Å": {"Cl149–Zn131": 2.46, "Ge145–F144": 1.97, "Ge145–Cl149": 2.31, "F144–Zn131": 3.02}}, {"state": "the path's end", "is": "a minimum", "energy_eV": -0.97, "lengths_Å": {"Cl149–Zn131": 2.3, "Ge145–F144": 1.72, "Ge145–Cl149": 3.9, "F144–Zn131": 4.96}, "bonded_neighbours_Å": {"Zn131": "F139 1.94, F122 2.08, F107 2.19, O117 2.02, Cl149 2.30", "F144": "Ge145 1.72", "Ge145": "F144 1.72, Cl148 2.10, Cl146 2.11, Cl147 2.11", "Cl149": "Zn133 2.28, Zn131 2.30"}, "bader_charges_e": {"Zn131": 1.39, "F144": -0.71, "Ge145": 2.17, "Cl149": -0.59}, "gap_eV": {"r²SCAN+rVV10": 1.79, "HSE06-D3(BJ)": 3.06}, "dipole_e_Å": 0.18, "other_bonds_since_the_reactants": "Zn133–Cl149 formed, and Zn133–F144 parted"}, {"state": "the surface after the step", "is": "a minimum", "lengths_Å": {"Cl149–Zn131": 2.29}, "bonded_neighbours_Å": {"Zn131": "F139 1.94, F122 2.08, F107 2.19, O117 2.02, Cl149 2.29", "Cl149": "Zn133 2.28, Zn131 2.29"}, "bader_charges_e": {"Zn131": 1.39, "Cl149": -0.58}, "gap_eV": {"r²SCAN+rVV10": 1.79, "HSE06-D3(BJ)": 3.07}, "band_edges_from_the_vacuum_eV": {"r²SCAN+rVV10": {"highest_filled": -7.9, "lowest_empty": -6.11}, "HSE06-D3(BJ)": {"highest_filled": -8.85, "lowest_empty": -5.78}}, "dipole_e_Å": -0.02, "other_bonds_since_the_reactants": "Zn133–Cl149 formed"}, {"state": "the leaving gas", "is": "a molecule of GeCl₃F", "lengths_Å": {"Ge145–F144": 1.71}, "bonded_neighbours_Å": {"F144": "Ge145 1.71", "Ge145": "F144 1.71, Cl147 2.10, Cl148 2.10, Cl146 2.10"}, "bader_charges_e": {"F144": -0.69, "Ge145": 2.17}, "homo_lumo_gap_eV": {"r²SCAN+rVV10": 5.62, "HSE06-D3(BJ)": 6.67}}]}, "structures": {"about": "Positions in Å of the reacting groups and the atoms that hold them, with the vacuum along +z. The minima and saddles are r²SCAN+rVV10's. The slab is periodic in its plane, so two bonded atoms may be printed a cell apart.", "the path's start": "F107 -1.10 4.76 15.83; O117 0.61 7.12 16.27; F122 1.82 4.51 16.76; Zn131 0.20 5.57 17.48; Zn133 1.96 7.93 17.65; F139 -0.91 4.22 18.27; F144 1.03 6.70 18.83; Ge145 3.08 5.16 21.07; Cl146 4.40 4.14 22.36; Cl147 1.52 6.04 22.17; Cl148 4.16 6.66 20.02; Cl149 2.26 3.75 19.70", "the saddle": "F107 -1.08 4.78 15.80; O117 0.62 7.09 16.29; F122 1.86 4.47 16.75; Zn131 0.23 5.58 17.47; Zn133 1.94 8.11 17.59; F139 -1.01 4.30 18.21; F144 0.44 7.76 18.79; Ge145 0.36 6.92 20.70; Cl146 0.41 5.80 22.54; Cl147 -1.73 6.92 20.29; Cl148 1.41 8.68 21.27; Cl149 1.56 5.40 19.54", "the path's end": "F107 -1.09 4.83 15.83; O117 0.62 7.13 16.30; F122 1.84 4.48 16.88; Zn131 0.16 5.56 17.48; Zn133 1.98 7.94 17.67; F139 -0.98 4.20 18.24; F144 -1.20 9.68 19.87; Ge145 -1.95 8.68 21.06; Cl146 -0.43 8.25 22.45; Cl147 -2.62 6.90 20.15; Cl148 -3.49 9.76 21.98; Cl149 0.93 6.74 19.30", "the deeper bound state": "F107 -1.05 4.75 15.84; O117 0.63 7.18 16.27; F122 1.73 4.55 16.67; Zn131 0.23 5.65 17.48; Zn133 2.01 7.96 17.61; Zn136 -1.47 2.37 17.67; F139 3.02 4.04 18.86; F144 1.21 6.67 18.82; Ge145 3.34 4.54 20.50; Cl146 -1.22 4.40 18.70; Cl147 4.39 6.35 20.36; Cl148 1.44 4.78 21.38; Cl149 4.36 2.99 21.48"}, "run_times": ["search for a molecule's low forms with the learned potential OrbMol-v2, 2 runs (5 atoms): 9 to 12 s each on 8 vCPUs (AMD EPYC).", "search for the step's paths with the learned potential PET-MAD and D3(BJ) (149 atoms): 3,112 s on 16 vCPUs (AMD EPYC).", "r²SCAN+rVV10 relaxation, with the learned potential PET-MAD choosing the steps, 12 runs (144 to 149 atoms): 44 to 261 s each on 16 vCPUs (AMD EPYC, Intel Xeon).", "r²SCAN+rVV10 single point, with a search for lower electronic states, 16 runs (144 to 149 atoms): 67 to 184 s each on 16 vCPUs (AMD EPYC, Intel Xeon).", "r²SCAN+rVV10 relaxation of a molecule in the DFT code, with the learned potential PET-MAD choosing the steps, 3 runs (5 atoms): 16 to 40 s each on 8 vCPUs (AMD EPYC, Intel Xeon).", "r²SCAN+rVV10 single point of a molecule in the DFT code, with a search for lower electronic states, 5 runs (5 atoms): 28 to 42 s each on 8 vCPUs (AMD EPYC, Intel Xeon).", "r²SCAN+rVV10 search for saddles and their ends in the DFT code, with the learned potential PET-MAD choosing the steps (149 atoms): 1,886 s on 16 vCPUs (AMD EPYC).", "rev-vdW-DF2 single point of a molecule in the DFT code, with a search for lower electronic states, 4 runs (5 atoms): 20 to 37 s each on 8 vCPUs (AMD EPYC, Intel Xeon).", "RPBE single point of a molecule in the DFT code, with a search for lower electronic states, 4 runs (5 atoms): 11 to 23 s each on 8 vCPUs (AMD EPYC, Intel Xeon).", "HSE06-D3(BJ) single point of a molecule in the DFT code, with a search for lower electronic states, 2 runs (5 atoms): 24 to 38 s each on 8 vCPUs (AMD EPYC).", "ωB97M-V single point of a molecule in the DFT code, with a search for lower electronic states, 2 runs (5 atoms): 71 to 128 s each on 8 vCPUs (AMD EPYC).", "rev-vdW-DF2 single point, with a search for lower electronic states, 4 runs (144 to 149 atoms): 48 to 76 s each on 16 vCPUs (AMD EPYC).", "RPBE single point, with a search for lower electronic states, 4 runs (144 to 149 atoms): 33 to 79 s each on 16 vCPUs (AMD EPYC, Intel Xeon).", "HSE06-D3(BJ) single point, with a search for lower electronic states, 3 runs (144 to 149 atoms): 15 to 18 s each on one H100.", "ωB97M-V single point, with a search for lower electronic states, 2 runs (144 to 149 atoms): 29 to 42 s each on one H100.", "rev-vdW-DF2 single points on 4 structures in the DFT code, with a search for lower electronic states (149 atoms): 372 s on 16 vCPUs (AMD EPYC).", "RPBE single points on 4 structures in the DFT code, with a search for lower electronic states (149 atoms): 288 s on 16 vCPUs (AMD EPYC).", "HSE06-D3(BJ) single points on 4 structures in the DFT code, with a search for lower electronic states (149 atoms): 64 s on one H200.", "ωB97M-V single points on 4 structures in the DFT code, with a search for lower electronic states (149 atoms): 116 s on one H200.", "r²SCAN+rVV10 force constants by finite differences in the DFT code, 5 runs (144 to 149 atoms): 546 to 1,337 s each on 16 vCPUs (AMD EPYC, Intel Xeon).", "r²SCAN+rVV10 force constants by finite differences in the DFT code, 2 runs (5 atoms): 95 to 102 s each on 8 vCPUs (AMD EPYC).", "search for bound states with the learned potential PET-MAD and D3(BJ) (149 atoms): 375 s on 16 vCPUs (AMD EPYC).", "HSE06-D3(BJ) single point, with a search for lower electronic states (144 atoms): 15 s on one H200.", "ωB97M-V single point, with a search for lower electronic states, 2 runs (144 atoms): 29 to 31 s each on one H200.", "search for low forms with the learned potential PET-MAD and D3(BJ) (144 atoms): 975 s on 16 vCPUs (AMD EPYC).", "r²SCAN+rVV10 relaxation of a molecule in the DFT code, with the learned potential OrbMol-v2 choosing the steps, 2 runs (5 atoms): 15 to 29 s each on 16 vCPUs (AMD EPYC).", "HSE06-D3(BJ) single point of a molecule in the DFT code, with a search for lower electronic states, 2 runs (5 atoms): 8 to 9 s each on one H200.", "ωB97M-V single point of a molecule in the DFT code, with a search for lower electronic states, 2 runs (5 atoms): 12 to 21 s each on one H200."]}